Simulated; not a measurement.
{"formula": "Ag2BeSiS4", "space_group": "I-4", "property": "surface energy and band edges", "of": {"face": "(1 1 2)", "terminations": ["half a plane of S, with 2 S at 0.40 Å and Ag2BeSi at 0.98 Å beneath it as cut", "half a plane of S, with Ag2BeSi at 2.12 Å beneath it as cut"]}, "method": {"name": "r²SCAN on a slab, with HSE06 for the band edges that are marked so", "program": "dft", "known_error": "In our tests on ten faces, ionisation energies were on average 0.4 eV off in HSE06 and 0.8 in r²SCAN, and up to 1.1 and 1.7 too low (MgO), and seven faces' affinities 0.3 and 0.4 eV off on average, and up to 0.9 and 1.2; the surface energy is untested."}, "notes": ["The band edges are the crystal's own, and leave out the face's states in the gap, which either side may hold.", "The cut leaves half of one plane on each side, and a face that ends in a whole plane can have very different values.", "The cut breaks 8.0 Ag–S (2.55 to 2.57 Å) and 4.0 Be–S (2.12 Å) bonds per nm², for the two new faces together.", "The slab's two sides differ, so its energy and stress are their means, and any pair of numbers is in the order of the terminations.", "The slab is bare and stoichiometric. A learned potential (PET-OMat) chose its cut and starting positions, from which r²SCAN relaxed it, with its middle held. A reconstruction may have been missed.", "The remaining notes are on the crystal's structure and ground state.", "r²SCAN puts Cu's and Ag's filled d levels too high, so such a compound's gap is typically 0.6 to 1.1 eV too narrow, and can close."], "caution": "Some of these results are doubtful; see the notes after them.", "structure": {"cell": {"a": 5.63, "c": 9.646}, "sites": [["Ag", "2a", 0, 0, 0], ["Ag", "2c", 0, 0.5, 0.25], ["Be", "2b", 0, 0, 0.5], ["Si", "2d", 0, 0.5, 0.75], ["S", "8g", 0.1858, 0.25, 0.6232]], "relaxed_in": "r²SCAN", "starting_structure": "a calculated one from the Alexandria database", "slab": {"atoms": 48, "thickness_A": 18.4, "surface_cell": {"a": 6.25, "b": 7.96, "gamma": 90.0}}}, "values": {"mean_surface_energy_J_per_m2": 0.5, "ionisation_energy_eV": [6.56, 6.02], "electron_affinity_eV": [3.87, 3.32], "ionisation_energy_hse06_eV": [7.08, 6.54], "electron_affinity_hse06_eV": [3.69, 3.16], "filled_surface_states_above_valence_top_eV": 0.14, "mean_tensile_surface_stress_averaged_over_directions_N_per_m": 0.6, "outer_atoms_move_out_from_slab_middle_A": [{"S": 0.18}, {"S": -0.01}]}, "ground_state": {"method": "r²SCAN", "program": "dft", "energy_above_hull_meV_per_atom": 0, "magnetic_order": "none"}, "notes_on_the_results": {"notes": ["Relaxing moves Ag atoms by up to 2.0 Å, so the values are of a face that has rearranged, and may no longer end as it was cut.", "The surface energy isn't converged with thickness: a thinner slab gives 0.56 J/m².", "The surface stress isn't converged with thickness: a thinner slab gives 0.1 N/m."]}, "run_times": {"this_property": ["The learned potential PET-OMat, first guess at the structure, which DFT may not use (8 atoms): 10 s on 4 vCPUs (AMD EPYC).", "The learned potential PET-OMat, screening and relaxations of candidate slabs, 4 runs (at most 128 atoms): from 72 s (1 face) to 6.7 min (14 faces) on 16 vCPUs (AMD EPYC), summing to 11 min.", "r²SCAN single point, 20 runs: from 15 s (48 atoms, 6 k-points, cell with vacuum) to 5.9 min (80 atoms, 54 k-points, cell with vacuum) on 16 vCPUs (AMD EPYC), summing to 26 min.", "r²SCAN single point, 8 runs: from 8 s (8 atoms, 112 k-points) to 82 s (48 atoms, 4 k-points, cell with vacuum) on 4 vCPUs, summing to 3.5 min.", "r²SCAN relaxation in a fixed cell, 6 runs (cell with vacuum): from 28 s (32 atoms, 9 k-points, 5 steps) to 95 s (48 atoms, 9 k-points, 15 steps) on 16 vCPUs (AMD EPYC), summing to 6.0 min.", "r²SCAN single point with band energies, 3 runs (cell with vacuum): from 52 s (48 atoms, 12 k-points, bands at 20 k-points) to 2.6 min (80 atoms, 8 k-points, bands at 22 k-points) on 16 vCPUs (AMD EPYC), summing to 5.5 min.", "r²SCAN single point with band energies (8 atoms, 4×4×4 k-mesh, bands at 1 k-point): 11 s on 4 vCPUs (Intel Xeon).", "HSE06 single point with band energies (8 atoms, 4×4×4 k-mesh, bands at 1 k-point): 16 s on 16 vCPUs (Intel Xeon).", "HSE06 single point, 3 runs (cell with vacuum): from 2.8 min (32 atoms, 4 k-points) to 16 min (48 atoms, 6 k-points) on 16 vCPUs (AMD EPYC), summing to 33 min.", "Together these used 22 vCPU-hours.", "These runs were for 6 cuts of its faces together."]}}